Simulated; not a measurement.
{"formula": "CuMg2GaS4", "space_group": "I-42m", "property": "point defect", "of": {"defect": "Zn on Cu's site"}, "method": {"name": "r²SCAN supercell at one k-point, searched from several starting structures in PBEsol, corrected for its size, and set against HSE06's band edges", "program": "VASP 6.6.1, with our DFT code for the band edges and the permittivity, and pydefect 0.10.1 for the correction", "known_error": "Twenty donors' levels were 0.15 eV from measured ones on average, but the seven deeper than 0.1 eV were 0.4 off and the worst 1.4; formation energies were 0.5 eV off for Schottky and Frenkel pairs, nearly all in halides, and a like calculation of neutral oxygen vacancies was 0.8 eV off."}, "notes": ["Charges from +1 to −1 were calculated, in a supercell of 48 atoms whose images lie 10.3 Å apart. There, at one mean-value k-point, away from Γ, VASP relaxed eleven defect structures with PBEsol, and then, with r²SCAN, the best at each charge that the defect held. A relaxation stops, often at its first step in the second functional, once it is predicted to gain under 4 meV more in the first or 8 meV in the second, and that gain is counted. One that runs out of steps may have up to 50 meV left. The size correction (after Kumagai and Oba) uses a static permittivity of 7.5 to 7.7 by axis.", "The remaining notes are on the crystal's structure and ground state.", "r²SCAN puts Cu's and Ag's filled d levels too high, so such a compound's gap is typically 0.6 to 1.1 eV too narrow, and can close."], "caution": "Some of these results are doubtful; see the notes after them.", "values": {"host_band_gap_eV": 2.96, "stable_charges": [1, 0], "further_charges_may_be_stable": true, "transition_levels": [{"charges": "+1/0", "above_valence_band_eV": null, "below_conduction_band_eV": null}], "formation_energy_with_fermi_level_at_valence_band_top_eV": {"+1": -1.29, "0": null, "-1": 4.45}, "formation_energy_with_fermi_level_in_mid_gap_eV": 0.19, "growth_for_these_energies": {"favours_the_defect": "most", "chemical_potentials_from_elements_at_0_K_eV": {"Zn": -0.8, "Cu": -0.13}, "in_equilibrium_with": ["the phases into which the crystal would decompose, in its place", "solid CuGaS₂ from the Materials Project", "solid GaS from the Materials Project", "solid ZnS from the Materials Project"]}, "unpaired_electrons": {"+1": 0, "0": 1}}, "structure": {"cell": {"a": 5.494, "c": 10.919}, "sites": [["Cu", "2a", 0, 0, 0], ["Mg", "4d", 0, 0.5, 0.25], ["Ga", "2b", 0, 0, 0.5], ["S", "8i", 0.2464, 0.2464, 0.384]], "relaxed_in": "r²SCAN", "starting_structure": "a calculated one, made by putting other elements into a structure from the Materials Project or the Crystallography Open Database and relaxing it with the learned potential PET-OMat"}, "ground_state": {"method": "r²SCAN", "program": "our DFT code", "energy_above_hull_meV_per_atom": 38, "magnetic_order": "none"}, "notes_on_the_results": {"notes": ["Aligned by the mean electrostatic potential, HSE06's valence-band top lies 0.77 eV below r²SCAN's, and its conduction-band bottom 0.13 eV above r²SCAN's, whose gap is 2.06 eV with the supercell's settings. Unless it is said below, a deep level stays put while those edges move, so its depth changes by that edge's shift.", "It isn't known whether the defect can turn negative.", "At a charge of +1, it has 4 S at 2.38 Å, where Cu had 4 S at 2.34 Å. At a charge of 0 the defect has the localised electron. 38% of its orbital is on one Ga, with 39% in all on four S nearby. The Ga's 4 bonds to S, of 2.28 to 2.34 Å, lengthen by between 0.13 and 0.17 Å.", "At a charge of −1 it or the atoms near it can rearrange, but the best such structure that was found misses being stable by 0.17 eV where it comes nearest: it has 4 S at 2.22 to 2.40 Å, where Cu had 4 S at 2.34 Å, and one Ga atom has moved 0.9 Å off its site.", "These energies put the crystal 38 meV per atom above its competing phases of other formulas, so it is taken as level with them, which narrows the chemical potentials' range or fixes them.", "The following capture's numbers are only for information, and aren't settled, since the energy of one of its two charges isn't. At a charge of 0 the defect can capture a hole from the valence-band top, which frees 2.61 eV. The atoms then move, by 3.1 amu^½ Å in mass-weighted distance, and give 0.65 eV to phonons, so the emission peaks at 1.96 eV. Of that relaxation, 0.08 eV is the correction for the cell's size, mostly for the ions' polarisation beyond it. The motion and its forces are only those within the cell. By the forces that set off that motion, the phonons' mean energy is 32 meV, and so the Huang–Rhys factor is 20. That makes the band 0.34 eV wide at half its height in the cold, and 0.46 eV at 300 K. The two states' parabolas cross 1.5 eV up, which is the classical barrier to capture without light. Any error in HSE06's gap passes into these energies.", "At a charge of 0 the electron is loosely trapped. In our tests such ones came out up to 1.1 eV deeper than in HSE06, so that charge's energy and levels aren't settled.", "These numbers aren't settled, and are only for information. With the Fermi level at the valence-band top, the formation energy came out at 1.32 eV at a charge of 0. A localised carrier's energy is from an orbital of the distorted cell without it, and moves with its band edge from r²SCAN to HSE06. Counted from the valence-band top, the runs put the level (+1/0) at 2.61 eV.", "With the Fermi level less than 1.29 eV above the valence-band top its energy is below zero, so it would form until it had pushed the Fermi level back.", "Only the nearest neighbours are listed, so longer bonds may be left out. HSE06 often makes so wide a gap too narrow, by a few tenths of an eV or, in the widest, by over 2 eV, so levels may lie further from one edge or both than is given, and one just inside the true gap may be missed. The edges' error also passes into the formation energies of charged states, and of those with a shallow or localised carrier."]}, "run_times": {"this_property": ["Our DFT code, r²SCAN single point (8 atoms, 75 k-points): 9 s on 4 vCPUs (Intel Xeon Platinum 8124M).", "Our DFT code, HSE06 single point with band energies (8 atoms, 75 k-points, bands at 2 k-points): 36 s on 16 vCPUs (AMD EPYC).", "Our DFT code, r²SCAN single point with band energies (8 atoms, 147 k-points, bands at 4 k-points): 6 s on 4 vCPUs (Intel Xeon 6975P-C).", "Our DFT code, r²SCAN DFPT Γ-point phonons, permittivity and Born charges with their ground state (8 atoms, 5×5×5 k-mesh, further k-points of its own for the field's response): 28 s on 16 vCPUs (AMD EPYC).", "pydefect, finite-size charge corrections, 14 runs: 2 to 3 s each on 4 vCPUs (AMD EPYC), summing to 35 s.", "Its runs, timed or not, include those on the perfect crystal, and any on an element, but not those behind its hull of competing phases."]}}